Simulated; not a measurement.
{"material": "amorphous Ta₅₃Ti₂₈Nb₁₁Si₈ oxide", "family": "optical oxide films and glasses", "design": {"base": "Ta", "second": "Si", "second_percent": 8, "third": "Nb", "third_percent": 11, "fourth": "Ti", "fourth_percent": 28}, "nominal_atomic_percent": {"Nb": 3.31, "O": 69.88, "Si": 2.41, "Ta": 15.96, "Ti": 8.43}, "method": "One cell of this glass, which learned potentials quenched from the melt and DFT then relaxed. One cell's values scatter about the glass's. Springs kept the hot anions from pairing. So fast a quench leaves more disorder than a real glass has, and the composition may really crystallise or unmix. VASP then calculated the cells in r²SCAN+rVV10 at one k-point, without spin. A cell counts as relaxed if no force is over 0.15 eV/Å. A learned potential proposes how the ions follow a strain or a field, and directions in which it slides are pinned. That can leave one cell's modulus a fifth too high. The moduli are Voigt's averages, an upper bound. Neighbours are counted within 1.32 times the cation's usual distance to its three nearest anions, and their means are over the cations. The mean bond length averages each kind of bond's median. The formation energy is from the elements' crystals and molecules, whose runs had their own cutoff and k-meshes, with no correction. The electrons' responses are plain r²SCAN's. The spectrum is of independent electrons on a finer mesh, with the empty bands raised by HSE06's shift. Tauc's line is fitted where α is 30,000 to 200,000 per cm, and no gap is given where it ends well below the cells' lowest transitions. The index is at 633 nm, from ε∞ in a finite field, with that spectrum's dispersion.", "check_against_measurements": {"summary": "Against measurements on dense films and bulk glasses of oxides and oxynitrides, this method's mean error, and its root-mean-square error in a change, were: density 1% low and 5% (45 cases); Young's modulus 18% low and 21% (29 cases); index 1% high and 3% (34 cases); dielectric constant κ 3% low and 37% (76 cases); Tauc gap 13% low and 23% (31 cases, and 1 with no value). Over amorphous materials of all sorts, they were 1% high and 2% for 50 bond lengths, and 1% high and 13% for 53 coordination numbers. No formation energy or thermal conductivity was compared.", "properties": {"density": {"bar": "met", "least_change_taken_as_resolved": "12%"}, "Young's modulus": {"bar": "missed, with an error in a change of 21% (23% among films), against a bar of 11% and 64% for predicting no change", "least_change_taken_as_resolved": "26%"}, "refractive index": {"bar": "missed, with an error in a change of 4.1% among films, against a bar of 3.5% and 19% for predicting no change", "least_change_taken_as_resolved": "7%"}, "dielectric constant κ": {"bar": "missed, with an error in a change of 37% (45% among films), against a bar of 15% and 90% for predicting no change", "least_change_taken_as_resolved": "57%"}, "Tauc gap": {"bar": "missed, with an error in a change of 23%, against a bar of 9% and 39% for predicting no change", "least_change_taken_as_resolved": "26%"}, "mean bond length": {"bar": "missed, with an error in a change of 2.7% among films, against a bar of 2% and 22% for predicting no change", "least_change_taken_as_resolved": "4%"}, "mean coordination number": {"bar": "missed, with an error in a change of 13% (15% among films), against a bar of 10% and 69% for predicting no change", "least_change_taken_as_resolved": "17%"}}}, "atoms_in_the_cell": {"Nb": 4, "O": 70, "Si": 2, "Ta": 16, "Ti": 8}, "density_g_per_cm3": 5.761, "youngs_modulus_gpa": 73.014, "mean_coordination": 5.267, "mean_bond_length_angstrom": 1.924, "formation_energy_ev_per_atom": -3.039, "static_dielectric_constant": 17.578, "refractive_index": 2.11, "tauc_gap_ev": 4.192, "bulk_modulus_gpa": 62.961, "shear_modulus_gpa": 27.938, "electronic_dielectric_constant": 4.25, "hse06_gap_between_levels_at_gamma_ev": 4.098, "failures": [], "structure_from_the_learned_potential": {"cubic_cell_side_angstrom": 11.171, "positions_angstrom": {"Nb": [[1.203, 0.748, 10.142], [7.172, 0.469, 7.063], [3.706, 8.745, 8.982], [9.094, 7.128, 1.47]], "O": [[5.337, 5.77, 8.268], [0.307, 4.845, 10.248], [7.054, 10.407, 5.491], [6.728, 5.019, 4.942], [0.992, 10.904, 4.79], [9.395, 10.184, 4.01], [2.159, 0.906, 0.564], [3.085, 6.254, 5.888], [2.91, 0.459, 6.609], [7.136, 7.535, 9.837], [5.137, 8.497, 7.441], [3.198, 10.651, 2.719], [2.774, 1.17, 9.189], [4.083, 2.861, 6.894], [10.398, 3.547, 8.092], [9.96, 0.108, 1.592], [0.731, 9.514, 2.542], [9.429, 5.519, 0.576], [7.584, 8.115, 4.497], [7.428, 9.83, 7.885], [8.961, 3.168, 10.291], [3.54, 1.565, 4.144], [3.462, 9.24, 4.899], [0.072, 2.201, 10.534], [0.564, 3.871, 1.722], [8.236, 8.93, 1.948], [2.662, 8.713, 7.265], [5.475, 7.463, 5.213], [7.625, 1.667, 8.638], [0.465, 10.204, 6.98], [5.459, 0.56, 7.813], [10.283, 1.354, 4.449], [3.56, 7.106, 9.613], [9.231, 0.948, 6.99], [7.425, 4.098, 8.217], [2.601, 4.642, 8.671], [4.845, 1.149, 1.613], [0.069, 4.552, 4.192], [0.956, 2.223, 6.093], [1.338, 7.47, 0.653], [0.501, 5.626, 6.706], [6.452, 2.806, 2.911], [2.07, 5.825, 2.823], [9.265, 5.956, 8.71], [7.712, 6.373, 2.525], [2.179, 9.539, 9.805], [0.133, 10.339, 10.615], [5.039, 9.656, 9.929], [2.546, 4.029, 4.86], [3.757, 5.222, 0.221], [0.172, 1.063, 8.311], [9.355, 0.442, 10.027], [6.793, 4.988, 10.47], [5.575, 9.416, 3.193], [7.21, 0.364, 2.563], [7.544, 7.136, 7.086], [9.934, 8.391, 11.145], [3.242, 8.13, 2.594], [6.863, 2.124, 0.384], [8.991, 3.442, 4.339], [10.545, 7.139, 2.512], [1.081, 7.432, 4.505], [3.356, 3.239, 2.162], [6.865, 1.943, 5.798], [0.464, 7.275, 8.994], [0.938, 1.548, 2.827], [5.067, 5.803, 2.894], [5.02, 3.044, 9.49], [9.477, 2.939, 1.874], [7.609, 10.097, 10.907]], "Si": [[3.977, 9.386, 3.31], [6.395, 1.562, 1.814]], "Ta": [[1.348, 7.725, 2.628], [10.905, 11.016, 3.217], [10.458, 3.877, 0.372], [9.643, 1.921, 8.878], [7.539, 9.829, 3.449], [3.585, 5.051, 2.018], [3.065, 1.302, 2.231], [7.183, 5.945, 8.627], [10.735, 2.995, 3.261], [10.954, 5.338, 8.497], [7.233, 3.268, 4.542], [2.805, 2.355, 5.624], [6.972, 3.237, 9.951], [11.025, 0.699, 6.304], [1.394, 5.615, 5.096], [0.631, 8.4, 10.401]], "Ti": [[2.122, 10.137, 6.122], [6.806, 9.256, 9.601], [3.978, 5.138, 9.439], [9.393, 10.353, 0.134], [6.49, 6.486, 3.886], [4.236, 1.811, 8.357], [3.912, 7.77, 6.096], [6.798, 8.499, 6.282]]}}, "structure_relaxed_by_dft": {"cubic_cell_side_angstrom": 11.163, "positions_angstrom": {"Nb": [[1.228, 0.708, 10.099], [7.172, 0.507, 7.073], [3.699, 8.769, 8.964], [9.062, 7.107, 1.429]], "O": [[5.345, 5.824, 8.295], [0.346, 4.836, 10.222], [7.032, 10.421, 5.492], [6.764, 5.058, 4.964], [0.944, 10.839, 4.781], [9.377, 10.192, 4.014], [2.143, 0.9, 0.543], [3.117, 6.213, 5.817], [2.838, 0.383, 6.55], [7.17, 7.57, 9.875], [5.12, 8.534, 7.443], [3.207, 10.62, 2.71], [2.805, 1.177, 9.157], [4.073, 2.841, 6.902], [10.4, 3.535, 8.077], [9.935, 0.117, 1.579], [0.731, 9.506, 2.516], [9.461, 5.486, 0.582], [7.592, 8.124, 4.517], [7.413, 9.861, 7.893], [8.979, 3.172, 10.291], [3.563, 1.54, 4.133], [3.447, 9.176, 4.877], [0.081, 2.18, 10.493], [0.596, 3.85, 1.735], [8.236, 8.918, 1.946], [2.644, 8.638, 7.249], [5.493, 7.467, 5.238], [7.634, 1.714, 8.636], [0.408, 10.127, 6.969], [5.46, 0.618, 7.846], [10.278, 1.346, 4.448], [3.549, 7.144, 9.634], [9.225, 0.924, 6.998], [7.4, 4.14, 8.229], [2.631, 4.666, 8.69], [4.83, 1.137, 1.579], [0.042, 4.542, 4.204], [0.952, 2.199, 6.073], [1.33, 7.454, 0.623], [0.545, 5.602, 6.698], [6.41, 2.807, 2.915], [2.036, 5.804, 2.852], [9.267, 5.944, 8.706], [7.699, 6.374, 2.522], [2.142, 9.592, 9.739], [0.123, 10.332, 10.629], [5.019, 9.682, 9.924], [2.533, 3.977, 4.846], [3.756, 5.239, 0.258], [0.201, 1.028, 8.291], [9.347, 0.424, 9.999], [6.846, 5.036, 10.499], [5.573, 9.341, 3.183], [7.182, 0.361, 2.561], [7.547, 7.181, 7.116], [9.915, 8.394, 11.123], [3.219, 8.099, 2.546], [6.868, 2.137, 0.392], [8.965, 3.413, 4.279], [10.521, 7.131, 2.474], [1.064, 7.437, 4.5], [3.361, 3.219, 2.171], [6.866, 1.97, 5.813], [0.444, 7.276, 8.963], [0.95, 1.513, 2.834], [5.044, 5.776, 2.947], [5.03, 3.147, 9.533], [9.496, 2.908, 1.837], [7.566, 10.133, 10.926]], "Si": [[3.97, 9.333, 3.291], [6.374, 1.565, 1.812]], "Ta": [[1.312, 7.708, 2.606], [10.891, 11.001, 3.198], [10.5, 3.848, 0.357], [9.662, 1.918, 8.873], [7.532, 9.82, 3.45], [3.568, 5.037, 2.051], [3.055, 1.279, 2.225], [7.206, 5.994, 8.645], [10.723, 2.981, 3.259], [10.969, 5.342, 8.48], [7.209, 3.29, 4.534], [2.81, 2.3, 5.622], [7.009, 3.278, 9.974], [11.021, 0.668, 6.291], [1.405, 5.599, 5.058], [0.628, 8.405, 10.375]], "Ti": [[2.058, 10.039, 6.107], [6.786, 9.289, 9.613], [4.003, 5.174, 9.472], [9.368, 10.346, 0.135], [6.487, 6.5, 3.893], [4.277, 1.897, 8.42], [3.918, 7.733, 6.093], [6.799, 8.542, 6.293]]}}, "run_times": ["melt and quench on the learned potential PET-MAD-S 1.6 (with VASP's single points, to correct its pressure), 6 runs (96 to 103 atoms): 9,249 to 10,541 s each on 4 vCPUs (AMD EPYC).", "r²SCAN+rVV10 relaxation in VASP, 6 runs (96 to 103 atoms): 1,151 to 4,653 s each on 16 vCPUs (AMD EPYC).", "r²SCAN response to a field in VASP, 4 runs (96 to 100 atoms): 1,107 to 2,611 s each on 16 vCPUs (AMD EPYC, Intel Xeon).", "r²SCAN+rVV10 force constants in VASP, 4 runs (96 to 100 atoms): 476 to 704 s each on 16 vCPUs (AMD EPYC, Intel Xeon).", "r²SCAN+rVV10 elastic constants in VASP, 5 runs (96 to 100 atoms): 1,037 to 2,037 s each on 16 vCPUs (AMD EPYC).", "HSE06 levels in VASP, 4 runs (96 to 100 atoms): 189 to 343 s each on 16 vCPUs (AMD EPYC).", "r²SCAN optical spectrum in VASP, 4 runs (96 to 100 atoms): 587 to 1,101 s each on 16 vCPUs (AMD EPYC, Intel Xeon).", "r²SCAN+rVV10 elastic constants in VASP, with no result: 1,720 s on 16 vCPUs (AMD EPYC)."]}